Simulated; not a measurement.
{"formula": "NbTe3", "space_group": "Cmcm", "property": "electron–phonon coupling and superconductivity", "method": {"name": "Harmonic phonons and their coupling to the electrons by linear response in PBEsol, with spin–orbit coupling, and then the isotropic Eliashberg equations, with an assumed μ* of 0.13, the conventional value (arXiv:cond-mat/9604124), which we take at the phonons' root mean square energy", "program": "dft", "known_error": "In our tests on 11 heavy superconductors it gave 0.4 to 3.4 times the measured transition temperatures, and typically 0.8 times."}, "notes": ["The mesh of phonons stands for a supercell 13 Å wide. The electrons' smearing of 0.4 eV, with which the phonons were calculated, can hide a weak charge-density wave. For the sums over the Fermi surface, the phonons and their coupling were interpolated onto a much denser mesh.", "Our own script gets the gap at 0 K, which is Δ and not 2Δ, from the isotropic transition by Mitrović's fit, the coherence length from that gap, and the penetration depth from λ and the plasma energy, as means over directions for a crystal without defects.", "It's in PBEsol since we don't run r²SCAN's linear response with spin–orbit coupling."], "caution": "Some of these results are doubtful; see the notes after them.", "structure": {"cell": {"a": 3.638, "b": 13.539, "c": 8.71}, "sites": [["Nb", "4c", 0, 0.238, 0.25], ["Te", "4c", 0, 0.5807, 0.25], ["Te", "8f", 0, 0.1488, 0.5649]], "relaxed_in": "r²SCAN+rVV10", "starting_structure": "a calculated one from the Alexandria database"}, "values": {"electron_phonon_coupling_lambda": 0.44, "lambda_by_the_element_that_moves": {"Nb": 0.1, "Te": 0.33}, "three_lowest_branches_share_of_lambda_percent": 20, "most_strongly_coupled_share_of_the_zone_that_gives_half_of_lambda_percent": 26, "superconducting_temperature_K": 0.41, "superconducting_temperature_at_other_mu_star_K": {"0.10": 0.84, "0.16": 0.17}, "superconducting_temperature_anisotropic_K": 0.45, "superconducting_temperature_by_mcmillans_formula_K": 0.49, "superconducting_temperature_by_allen_and_dynes_formula_K": 0.5, "superconducting_gap_meV": 0.063, "london_penetration_depth_nm": 82, "coherence_length_nm": 970, "sommerfeld_coefficient_with_phonon_enhancement_mJ_per_K2_per_mol_of_formula_units": 6.3, "states_of_both_spins_at_fermi_level_per_eV_per_atom": 0.47, "plasma_energy_eV": 2.9, "root_mean_square_fermi_speed_1e6_m_per_s": 0.42, "coupling_weighted_logarithmic_mean_phonon_energy_meV": 12, "coupling_weighted_root_mean_square_phonon_energy_meV": 16, "lambda_times_mean_square_phonon_energy_meV2": 110, "phonon_energy_below_which_half_of_lambda_lies_meV": 12, "highest_phonon_energy_meV": 29}, "ground_state": {"method": "r²SCAN+rVV10", "program": "dft", "energy_above_hull_meV_per_atom": 17, "magnetic_order": "none"}, "notes_on_the_results": {"notes": ["Those differ slightly, which adds to the error of any difference between the runs, and can by itself fail a check.", "The values aren't for the structure given, but for the one to which it relaxes again in PBEsol without dispersion forces or spin–orbit coupling, where its volume is 4.9% smaller and its atoms move by up to 0.10 Å.", "The density of states is averaged over much less than 0.1 eV, and a mean over that range differs from it.", "The anisotropic transition temperature is from equations that let the gap vary over the Fermi surface, and follow the density of states away from the Fermi level. At a quarter of that temperature, the middle 90% of the states at the Fermi level have gaps of 0.054 to 0.084 meV, a spread of 45% of their mean. With a transition under 1 K, that spread is unsure, and isn't among the values.", "With an eighth of the points on the mesh for the Fermi surface, λ comes out within 1%, and the transition within 0.1 K. The full mesh's density of states is within 3% of the converged one. There were 2 runs, in which the phonons' mesh, the k-points and the Fermi surface's mesh stood for supercells of the following widths. At 11, 33 and 89 Å, the softest phonons depended much on their interpolation, and λ was 0.44. The run at 13, 40 and 106 Å gave this result. At q = (0, 1, 0), q = (0.5, 0.5, 0) and q = (0.5, 0.5, 0.5) in the reciprocal axes of the cell that is given, where a distortion would double the primitive cell, the phonons are merely interpolated, so an instability there could be missed."]}, "run_times": {"this_property": ["PBEsol single point (8 atoms, 40 k-points): 6 s on 4 vCPUs (Intel Xeon 6975P-C).", "PBEsol relaxation, 2 runs (8 atoms): 6 s (240 k-points, 8 steps) and 11 s (450 k-points, 6 steps) on 16 vCPUs (AMD EPYC).", "PBEsol+SOC DFPT electron–phonon coupling with its ground state, Boltzmann resistivity and Eliashberg equations (8 atoms, 270 k-points, 10-point q-mesh, 5,120-point fine k- and q-mesh): 5.5 h on 60 vCPUs (Intel Xeon).", "PBEsol+SOC DFPT electron–phonon coupling with its ground state, Boltzmann resistivity and Eliashberg equations (8 atoms, 270 k-points, 10-point q-mesh, 5,120-point fine k- and q-mesh): 3.6 h on 60 vCPUs (AMD EPYC).", "Together these used 548 vCPU-hours."]}}